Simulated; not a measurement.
{"formula": "Rb4Al2S5", "space_group": "Pna2_1", "property": "refractive index and optical absorption", "method": {"name": "r²SCAN+rVV10 by independent particles, moved to HSE06's gap, without excitons, local fields, phonons or spin–orbit coupling", "program": "dft", "known_error": "In our tests on 54 crystals with direct gaps over 1.2 eV, it missed the refractive index measured below the gap by 3% on average, while Abbe numbers were about a quarter too high, and absorption near the edge was often only half the measured."}, "notes": ["The remaining notes are on the crystal's structure and ground state.", "The gap in r²SCAN+rVV10 is typically 20 to 30% too narrow, by our tests."], "values": {"refractive_index_at_long_wavelengths": 1.89, "electronic_permittivity": 3.59, "refractive_index_at_589_nm": 1.94, "refractive_index_at_589_nm_by_polarisation": {"along a": 1.94, "along b": 1.93, "along c": 1.96}, "birefringence_at_long_wavelengths": 0.025, "birefringence_at_589_nm": 0.029, "abbe_number": 25, "onset_of_direct_absorption_at_1_per_μm_eV": 4.62, "onset_above_band_gap_eV": 0.36, "onset_of_direct_absorption_at_10_per_μm_eV": 5.14, "direct_absorption_at_589_nm_per_μm": 0, "efficiency_of_an_ideal_solar_cell_0.5_μm_thick_by_direct_absorption_percent": 0.0}, "structure": {"cell": {"a": 11.454, "b": 11.455, "c": 9.58}, "sites": [["Rb", "4a", 0.0177, 0.1087, 0], ["Rb", "4a", 0.0533, 0.5779, 0.4778], ["Rb", "4a", 0.2428, 0.3895, 0.739], ["Rb", "4a", 0.2462, 0.0751, 0.6318], ["Al", "4a", 0.0403, 0.7809, 0.9467], ["Al", "4a", 0.2502, 0.7368, 0.7646], ["S", "4a", 0.0081, 0.7467, 0.1702], ["S", "4a", 0.0887, 0.6245, 0.8143], ["S", "4a", 0.102, 0.1177, 0.3364], ["S", "4a", 0.2088, 0.8894, 0.908], ["S", "4a", 0.2366, 0.2869, 0.0437]], "relaxed_in": "r²SCAN+rVV10", "starting_structure": "a calculated one from the Materials Project"}, "ground_state": {"method": "r²SCAN+rVV10", "program": "dft", "energy_above_hull_meV_per_atom": 0, "magnetic_order": "none"}, "notes_on_the_results": {"notes": ["Every transition is moved up by 0.55 eV, which makes the least direct gap 4.31 eV, as in HSE06. The band gap in HSE06 is 4.26 eV, and without phonons nothing is absorbed between the two.", "The transition across r²SCAN+rVV10's least direct gap, at Γ, is weak: its Kane energy 2|p|²/m is 0.01 eV, as a mean over polarisations (0.00 along a, 0.00 along b and 0.04 along c). The first transition at that point whose mean Kane energy is 1 eV or more lies 0.27 eV higher.", "Direct absorption that is under 1 per μm, but can still matter in a thick piece, begins at the least direct gap of 4.31 eV.", "Some polarisation reaches 1 per μm at 4.55 eV, and at 4.84 eV all of them do, a spread of 0.29 eV. By axis, it is first reached at 4.55 eV along a, 4.72 eV along b and 4.84 eV along c.", "Up to 11 eV, the mean ε₂, smoothed by 0.1 eV, has a peak of 6.3 at 7.4 eV.", "The onsets share the error of HSE06's gap. In our tests on crystals other than halides to which it gave 4 to 6 eV, HSE06 missed 14 measured band gaps by 0.4 eV on average, nearly always too narrow, and 28 edges of absorption by as much, either way."]}, "run_times": {"this_property": ["HSE06 single point with band energies (44 atoms, 4 k-points, bands at 6 k-points): 42 s on 32 vCPUs (AMD EPYC).", "r²SCAN+rVV10 single point with independent-particle optics (44 atoms, 3×3×3 k-mesh, 365 bands, k·p interpolation between the k-points): 1.7 min on 16 vCPUs (AMD EPYC).", "r²SCAN+rVV10 single point with independent-particle optics (44 atoms, 3×3×3 k-mesh, 1 k-point for the optics, 107 empty bands): 63 s on 16 vCPUs (AMD EPYC).", "Together these used 67 vCPU-minutes."]}}